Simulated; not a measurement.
{"formula": "Ca3SiO5", "space_group": "R3m", "property": "Seebeck coefficient against doping and temperature", "of": {"carriers": "holes"}, "method": {"name": "Boltzmann equation at a constant relaxation time, on r²SCAN's bands with spin–orbit coupling", "program": "The DFT code and BoltzTraP2 26.3.1", "known_error": "In our only tests with gaps over 1 eV in r²SCAN, on three oxides and TiCoSb, whose gaps reach 2.2 eV, it fell short of all 14 measured coefficients, typically by a third. Our checks add no k-points between the lines that a note describes, so a value can occasionally be off by several times what they show, above all where many bands cross near an edge, as in a supercell."}, "notes": ["Each mass is that of one parabolic band with as many holes and the same conductivity or Seebeck coefficient.", "The values without an axis are for grains of all orientations side by side.", "While one sign of carrier conducts, the coefficient depends on how the relaxation time changes with energy, and not on its length. The second set of values has scattering in proportion to the density of states, which in doped crystals missed measurements by more, nearly always falling short, and sometimes had the wrong sign.", "The highest power factor is sought among the dopings of 10¹⁷ to 10²¹ per cm³ that give the coefficient the carriers' own sign, and leave the Fermi level within 0.5 eV of the gap.", "Doping only moves the Fermi level in the static crystal's bands, which is crude at 10²¹ per cm³. Phonon drag and polarons are left out, and whether the crystal can be so doped or so heated isn't calculated.", "The remaining notes are on the crystal's structure and ground state.", "The gap in r²SCAN is typically 20 to 30% too narrow, by our tests."], "values": {"net_doping_per_cm3": [1e+18, 1e+19, 1e+20, 1e+21], "seebeck_coefficient_microvolt_per_K": {"300 K": [700, 501, 304, 112], "600 K": [737, 539, 340, 133], "900 K": [745, 547, 347, 137]}, "seebeck_coefficient_with_scattering_by_density_of_states_microvolt_per_K": {"300 K": [660, 462, 266, 99], "600 K": [737, 538, 341, 147], "900 K": [757, 558, 360, 156]}, "seebeck_coefficient_by_axis_microvolt_per_K": {"a": {"300 K": [710, 512, 314, 120], "600 K": [744, 546, 346, 139], "900 K": [751, 553, 353, 143]}, "c": {"300 K": [698, 499, 302, 110], "600 K": [736, 537, 338, 131], "900 K": [744, 545, 346, 135]}}, "conductivity_over_relaxation_time_1e18_per_ohm_m_s": {"300 K": [0.0066, 0.066, 0.64, 5.3], "600 K": [0.0043, 0.043, 0.43, 3.6], "900 K": [0.0032, 0.032, 0.32, 2.7]}, "conductivity_over_relaxation_time_by_axis_1e18_per_ohm_m_s": {"a": {"300 K": [0.0017, 0.017, 0.17, 1.5], "600 K": [0.0012, 0.012, 0.12, 1.1], "900 K": [0.00093, 0.0093, 0.092, 0.8]}, "c": {"300 K": [0.016, 0.16, 1.6, 13], "600 K": [0.011, 0.11, 1.0, 8.8], "900 K": [0.0078, 0.078, 0.77, 6.6]}}, "fermi_level_below_the_valence_band_top_eV": {"300 K": [-0.16, -0.1, -0.03, 0.04], "600 K": [-0.36, -0.24, -0.12, 0.01], "900 K": [-0.58, -0.4, -0.22, -0.02]}, "conductivity_mass_in_electron_masses": {"300 K": [4.3, 4.3, 4.4, 5.4], "600 K": [6.5, 6.5, 6.6, 7.7], "900 K": [8.7, 8.7, 8.9, 10]}, "seebeck_mass_in_electron_masses": {"300 K": [4.9, 4.9, 4.9, 4.1], "600 K": [3.3, 3.3, 3.2, 2.6], "900 K": [2.3, 2.3, 2.3, 1.8]}, "highest_power_factor_over_relaxation_time_1e10_W_per_m_K2_s": {"300 K": 8.5, "600 K": 7.8, "900 K": 6.2}, "doping_at_that_power_factor_per_cm3": {"300 K": 4e+20, "600 K": 5e+20, "900 K": 5e+20}, "seebeck_coefficient_at_that_power_factor_microvolt_per_K": {"300 K": 182, "600 K": 201, "900 K": 203}, "gap_of_these_bands_eV": 3.82}, "structure": {"cell": {"a": 7.118, "c": 25.142}, "sites": [["Ca", "9b", 0.1505, 0.8495, 0], ["Ca", "9b", 0.1663, 0.8337, 0.7769], ["Ca", "9b", 0.1828, 0.8172, 0.5547], ["Si", "3a", 0, 0, 0.2239], ["Si", "3a", 0, 0, 0.4379], ["Si", "3a", 0, 0, 0.6587], ["O", "3a", 0, 0, 0.059], ["O", "3a", 0, 0, 0.1595], ["O", "3a", 0, 0, 0.3721], ["O", "3a", 0, 0, 0.5928], ["O", "3a", 0, 0, 0.8294], ["O", "3a", 0, 0, 0.945], ["O", "9b", 0.1239, 0.8761, 0.6815], ["O", "9b", 0.125, 0.875, 0.4599], ["O", "9b", 0.208, 0.792, 0.9109]], "relaxed_in": "r²SCAN", "starting_structure": "a calculated one from the Materials Project"}, "ground_state": {"method": "r²SCAN", "program": "dft", "energy_above_hull_meV_per_atom": 52, "magnetic_order": "none"}, "notes_on_the_results": {"notes": ["The bands have a gap of 3.82 eV, against a gap of 3.82 eV without spin–orbit coupling.", "Within 0.3 eV of their top, the valence bands have maxima at Γ (one valley).", "The sums count the calculated bands' states within 1.2 eV of the band edges, with BoltzTraP2's limit on the Fermi function's argument (fd._FD_XMAX) set to 60. For the second set, our script finds the mean squared velocity at each energy in bins of 0.005 meV, on up to eight randomly shifted k-meshes.", "BoltzTraP2 interpolated the bands from 312 k-points that symmetry leaves distinct, and misses further points near the edges by about 1 meV. The crystal's lattice planes lie up to 8.4 Å apart, so each k-point near a band edge was put on a line of 16 across the zone, at right angles to those planes. As a check, the sums were repeated with lines of half as many, and with a Fourier series that is smoother from one line to the next, each time with other random shifts. That changes the given tables of Seebeck coefficients and conductivities by 1% or less, with a coefficient's size taken as at least 86 μV/K and at most 500.", "The remaining notes are on the crystal's structure and ground state.", "Another structure of this formula, one from the Materials Project in space group P-1, lies 36 meV per atom below the crystal."]}, "run_times": {"this_property": ["r²SCAN+SOC single point with band energies, 5 runs (27 atoms, 25 k-points): from 35 s (bands at 12 k-points) to 3.9 min (bands at 134 k-points) on 16 vCPUs, summing to 10 min.", "BoltzTraP2, band interpolation and Boltzmann transport, 3 runs (27 atoms, 20 bands): from 22 s to 34 s (both of those: 312 irreducible k-points) on 4 vCPUs (Intel Xeon), summing to 85 s.", "BoltzTraP2, band interpolation and search for valleys (27 atoms, 20 bands, 50 irreducible k-points): 2 s on 4 vCPUs (AMD EPYC).", "Together these used 2.8 vCPU-hours."]}}